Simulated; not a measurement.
{"formula": "La4Mg5", "space_group": "I4/mmm", "property": "plasma frequency and Fermi velocity", "method": {"name": "r²SCAN", "program": "The DFT code and BoltzTraP2 26.3.1", "known_error": "In our tests on 28 metals, its plasma frequencies missed the measured ones by 13% in the median and were mostly too high, most of all in the magnets Fe and FeSn, at 1.7 and 2.6 times the measured."}, "notes": ["BoltzTraP2 interpolated the bands from 684 irreducible k-points. The sums over the Fermi surface are at 300 K, without spin–orbit coupling. The plasma frequency is Drude's, unscreened. All electrons are taken to have one mean free path λ, which isn't calculated. Correlations that make electrons heavier are left out.", "These are the figures of the magnetic order that is given, and can change much with that order."], "caution": "The crystal's structure or ground state is in some doubt; see the notes after the results.", "structure": {"cell": {"a": 10.242, "c": 5.215}, "sites": [["La", "8i", 0.3234, 0, 0], ["Mg", "2a", 0, 0, 0], ["Mg", "8h", 0.3461, 0.3461, 0]], "relaxed_in": "r²SCAN", "starting_structure": "a calculated one from the Alexandria database"}, "values": {"plasma_frequency_eV": 2.63, "rms_fermi_velocity_1e5_m_per_s": 3.43, "resistivity_times_mean_free_path_1e-16_ohm_m2": 26.1, "lowest_plasma_frequency_eV": 1.99, "highest_plasma_frequency_eV": 2.89, "resistivity_times_mean_free_path_along_best_axis_1e-16_ohm_m2": 21.7, "resistivity_times_mean_free_path_along_worst_axis_1e-16_ohm_m2": 43.8}, "ground_state": {"method": "r²SCAN", "program": "dft", "energy_above_hull_meV_per_atom": 95, "magnetic_order": "antiferromagnetic", "kind_of_order_is_decided_in_this_method": false}, "notes_on_the_results": {"notes": ["The plasma frequency is 2.89 eV in the ab plane and 1.99 along c, with a root mean square of 2.63. On their own k-mesh, these sums have 0.68 states per eV and atom at the Fermi level.", "The resistivity times λ is 21.7 × 10⁻¹⁶ Ω m² in the ab plane and 43.8 along c, with a harmonic mean of 26.1.", "The remaining notes are on the crystal's structure and ground state.", "The magnetic order is undecided, since the lowest states are too close to rank with confidence. DFT often gives a metal weak moments that the real one lacks, so this one's may not be real."]}, "run_times": {"this_property": ["r²SCAN single point with band energies, 9 runs (18 atoms, 160 k-points, spin-polarised): from 37 s (bands at 120 k-points) to 3.2 min (bands at 684 k-points) on 16 vCPUs, summing to 17 min.", "BoltzTraP2, band interpolation and Boltzmann transport, 5 runs (18 atoms, 24 bands): from 4 s (27 irreducible k-points) to 9 s (684 irreducible k-points) on 4 vCPUs (AMD EPYC), summing to 27 s.", "Together these used 4.6 vCPU-hours."]}}